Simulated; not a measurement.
{"subject": "A step of wet etching: the Si–O bond of Si(OH)F₂–OH, attacked in water by HF, with 3 further water molecules", "context": "The molecule can be a dissolved product of etching. The etchant is met in dilute HF. Clusters and etchants are crossed systematically, so this needn't be a workable etch, and one step's rate isn't a film's etch rate.", "cluster_smiles": "O[Si:1](F)(F)[OH:2]", "etchant_smiles": "[FH:3]", "numbered_atoms": "1 is the centre, 2 leaves it, and 3 or an atom like it attacks. Protons on N, O, S and halogens are free to move, so the names are of the starting forms.", "total_charge": 0, "method": {"search": "A learned potential (OrbMol-v2), with a correction for the solvent that we fitted to DFT, searched at random for the complexes, intermediates and saddles, with protons passing directly or by way of the other molecules. It kept only paths on which the named etchant breaks the named bond, though a water may bind the centre too, and which leave the cluster's other bonds whole. So an attack by another of the molecules, on another bond or on a capping group may be faster. Most of that search ran on a quicker network that we taught to copy the potential, which then refined the lowest. All structures are closed shells, so no path by way of radicals, or of the solid's own electrons and holes, was searched.", "structures_and_vibrations": "B3LYP-D4 in PySCF, in a C-PCM continuum of water with SMD's radii (but at least 2 Å for metals), then converged the lowest candidates, followed each saddle downhill to both its ends by relaxations in short steps, and gave the vibrations, by differences of its forces. Its basis is def2-SVP on H to F, and def2-TZVP on heavier atoms without the main groups' f functions, with diffuse functions on N, chalcogens and halogens. Every structure, vibration and energy here is from DFT or beyond. ", "energies": "Final energies are single points by PySCF, in the def2-TZVPD basis with density fitting, in SMD's continuum of water at 25 °C, with SMD18's radii for Br and I and at least 2 Å for each metal. Elements past Kr have def2's scalar-relativistic core potentials, and there is no other relativity, no spin–orbit coupling and no counterpoise correction. The second continuum is C-PCM, with 1.2 times the van der Waals radii (1.32 Å for H, and at least 2.4 Å for metals) and no surface tensions. The values in a vacuum are on the same structures. There most ions with two or more negative charges don't bind their last electrons, which only the basis holds in. CCSD(T) is a composite estimate of its basis limit in a vacuum, with ωB97M-V's solvation energy added: Hartree–Fock in quadruple zeta, MP2's correlation extrapolated from triple and quadruple zeta (both by PySCF), and Psi4's DLPNO-CCSD(T) less its local MP2 in triple zeta, with its normal cut-offs, but for a tight one on pairs and looser ones on triples. The bases are jun-cc-pV(n+d)Z for H, B to F and Al to Cl, cc-pwCVnZ for the d block, and aug-cc-pwCVnZ less its highest diffuse shell for the heavier p block, with core potentials from Cu on. The d block's outer cores and the heavier p block's d shells are correlated, and other cores are frozen. On 14 small reactions of ours, the local approximation was 0.014 eV (0.6% of their mean size) from canonical CCSD(T) on average, and at most 0.04 eV (3%), and bound every complex a little too weakly.", "charges_and_bond_orders": "Charges, Wiberg's bond orders (both in intrinsic atomic orbitals) and frontier levels are ωB97M-V's in SMD. Atoms are numbered by their lines in that point's own structure, and angles are in degrees.", "free_energies": "A free energy adds to each method's energy the zero-point and thermal terms of a rigid rotor and harmonic oscillator, with Grimme's free-rotor entropy for soft modes, at 1 mol/L. Each state is the lowest arrangement that was found for it, with no symmetry number or entropy of conformers, so values are for one bond. Changes of conformer and of hydrogen bonds, the moves of protons away from an intermediate's centre or within the reactants' and products' complexes, and a metal's uptake of water are all taken to be fast.", "barriers_and_rates": "The barrier is the largest rise in free energy along the path, from the separate reactants, their complex, or any intermediate that is reached before that rise's top. B3LYP-D4, with estimated thermal terms, judges which minima off the path are so reached. But where such a minimum seemed deep enough to raise the barrier, and its way in lay within about 30 kJ/mol of that top, ωB97M-V at 25 °C settles it for all methods. Every method's barrier is along the path that is lowest by ωB97M-V, which needn't be its own lowest. Rates are Eyring's, with no tunnelling or recrossing. The continuum is that of pure water at 25 °C at every temperature, which is a rough stand-in for a hot or concentrated bath, and its own entropy is counted in the energy. Bringing molecules together costs a gas's entropy here, so a barrier from the separate reactants probably grows too fast with temperature, by roughly 15 kJ/mol in 100 K, and these rates give no reliable activation energy."}, "known_errors": "These calculations missed their check against measurements, in every method. On 31 measured rates of molecules in water, ωB97M-V's barriers are 13 kJ/mol (17%) off on average, which is over a hundredfold in rate. It orders 49 of 53 clearly different pairs of molecules' rates rightly, but its differences are about as far off as the measured ones are large. Against 19 etch rates of Si, Ge and their compounds, each taken as one site's barrier, it's 27 kJ/mol (30%) off, and orders only 16 of 21 clear pairs rightly, so it doesn't predict selectivities. Its 22 activation energies are 30 kJ/mol (51%) too low on average. No molecule tested an oxidation, fluoride's attack on Si, or any bond of Si or Ge but Si–O, and nothing tested HfO₂, ZrO₂, a low-k film or any III–V compound but AlN. For Si–O bonds, ωB97M-V's barriers are 13 kJ/mol (19%) too high on average for four methylsiloxanes with H₃O⁺ and OH⁻, but 30 (30%) too low against six etch rates of silica. In our own tests, three new searches in place of the one, with an earlier and less thorough way of following them up, moved 102 barriers by 4 kJ/mol (6%) on average, 13 of them by over 10, and by at most 26. Converging and vibrating the structures again in a triple-zeta basis on every atom moved 21 smaller cases' barriers by 1.2 kJ/mol (1.4%) on average, and by at most 4. The forces leave out the grid's response. Adding it, on a finer grid, moved 34 structures' free energies by 0.3 kJ/mol on average (0.4% of a typical barrier), and by at most 3.", "separate_reactants": {"about": "The zero of every level is the cluster alone at 1 mol/L, and the etchant together with its waters at 1 mol/L, each in the continuum.", "cluster": {"centre": "Si2", "centre's_charge": 2.09, "centre's_neighbours": [{"atoms": "Si2–O3", "group": "OH, which leaves", "length_ang": 1.606, "bond_order": 0.8, "charge": -0.91, "hydrogen_bonds_accepted": 0}, {"atoms": "Si2–O1", "group": "OH", "length_ang": 1.606, "bond_order": 0.8, "charge": -0.91, "hydrogen_bonds_accepted": 0, "angle_from_the_leaving_atom": 106}, {"atoms": "Si2–F4", "group": "F", "length_ang": 1.599, "bond_order": 0.64, "charge": -0.58, "hydrogen_bonds_accepted": 0, "angle_from_the_leaving_atom": 112}, {"atoms": "Si2–F5", "group": "F", "length_ang": 1.599, "bond_order": 0.64, "charge": -0.58, "hydrogen_bonds_accepted": 0, "angle_from_the_leaving_atom": 112}], "highest_filled_eV": -12.436, "lowest_empty_eV": 0.574}, "etchant_with_its_waters": {"molecules": "HF + 3 H₂O", "highest_filled_eV": -11.694}}, "mechanism": "associative: the centre takes a new group, and the bond breaks afterwards", "lowest_path_found": [{"point": "the reactants' complex", "molecules": "SiH₂O₂F₂ + F⁻ + H₃O⁺ + 2 H₂O", "free_energy_at_25_C_kJ_per_mol": {"ωB97M-V": 18.3, "PBE0-D3(BJ)": 10.6, "r²SCAN-D4": 9.1, "LC-ωPBE-D3(BJ)": 16.2, "CCSD(T)": 22.7, "ωB97M-V in C-PCM": 24.4}, "energy_without_thermal_terms_by_ωB97M-V_kJ_per_mol": -32.4, "centre": "Si2", "centre's_charge": 2.06, "centre's_neighbours": [{"atoms": "Si2–O5", "group": "OH, which leaves", "length_ang": 1.597, "bond_order": 0.83, "charge": -0.94, "hydrogen_bonds_accepted": 0}, {"atoms": "Si2–O1", "group": "OH", "length_ang": 1.603, "bond_order": 0.82, "charge": -0.93, "hydrogen_bonds_accepted": 0, "angle_from_the_leaving_atom": 119}, {"atoms": "Si2–F3", "group": "F", "length_ang": 1.615, "bond_order": 0.6, "charge": -0.58, "hydrogen_bonds_accepted": 1, "angle_from_the_leaving_atom": 110}, {"atoms": "Si2–F4", "group": "F", "length_ang": 1.598, "bond_order": 0.63, "charge": -0.58, "hydrogen_bonds_accepted": 0, "angle_from_the_leaving_atom": 108}]}, {"point": "saddle 1", "what": "Between the two ends of its descents, Si2–F6 forms and H18 moves from F6 to O7.", "unstable_mode_per_cm": "224i", "that_mode_mostly_changes": ["Si2–F6", "F6–H18", "O7–H18"], "free_energy_at_25_C_kJ_per_mol": {"ωB97M-V": 30.2, "PBE0-D3(BJ)": 32.3, "r²SCAN-D4": 24.0, "LC-ωPBE-D3(BJ)": 33.2, "CCSD(T)": 38.3, "ωB97M-V in C-PCM": 37.6}, "energy_without_thermal_terms_by_ωB97M-V_kJ_per_mol": -21.8, "centre": "Si2", "centre's_charge": 2.02, "centre's_neighbours": [{"atoms": "Si2–O5", "group": "OH, which leaves", "length_ang": 1.632, "bond_order": 0.76, "charge": -0.92, "hydrogen_bonds_accepted": 0}, {"atoms": "Si2–O1", "group": "OH", "length_ang": 1.616, "bond_order": 0.8, "charge": -0.93, "hydrogen_bonds_accepted": 0, "angle_from_the_leaving_atom": 123}, {"atoms": "Si2–F3", "group": "F", "length_ang": 1.613, "bond_order": 0.61, "charge": -0.59, "hydrogen_bonds_accepted": 0, "angle_from_the_leaving_atom": 115}, {"atoms": "Si2–F4", "group": "F", "length_ang": 1.63, "bond_order": 0.58, "charge": -0.62, "hydrogen_bonds_accepted": 0, "angle_from_the_leaving_atom": 98}, {"atoms": "Si2–F6", "group": "F", "length_ang": 2.254, "bond_order": 0.19, "charge": -0.61, "hydrogen_bonds_accepted": 1, "angle_from_the_leaving_atom": 80}], "other_changing_bonds": [{"atoms": "F6–H18", "length_ang": 1.205, "bond_order": 0.35}, {"atoms": "O7–H18", "length_ang": 1.147, "bond_order": 0.48}], "other_imaginary_modes_counted_as_real_per_cm": ["6i"]}, {"point": "intermediate 1", "what": "an adduct", "molecules": "SiH₂O₂F₃⁻ + H₃O⁺ + 2 H₂O", "free_energy_at_25_C_kJ_per_mol": {"ωB97M-V": 12.0, "PBE0-D3(BJ)": 13.3, "r²SCAN-D4": 5.5, "LC-ωPBE-D3(BJ)": 14.6, "CCSD(T)": 18.3, "ωB97M-V in C-PCM": 21.7}, "energy_without_thermal_terms_by_ωB97M-V_kJ_per_mol": -60.8, "centre": "Si2", "centre's_charge": 2.01, "centre's_neighbours": [{"atoms": "Si2–O5", "group": "OH, which leaves", "length_ang": 1.686, "bond_order": 0.66, "charge": -0.87, "hydrogen_bonds_accepted": 1}, {"atoms": "Si2–O1", "group": "OH", "length_ang": 1.674, "bond_order": 0.69, "charge": -0.89, "hydrogen_bonds_accepted": 1, "angle_from_the_leaving_atom": 119}, {"atoms": "Si2–F3", "group": "F", "length_ang": 1.702, "bond_order": 0.51, "charge": -0.65, "hydrogen_bonds_accepted": 0, "angle_from_the_leaving_atom": 91}, {"atoms": "Si2–F4", "group": "F", "length_ang": 1.705, "bond_order": 0.49, "charge": -0.63, "hydrogen_bonds_accepted": 1, "angle_from_the_leaving_atom": 89}, {"atoms": "Si2–F6", "group": "F", "length_ang": 1.637, "bond_order": 0.6, "charge": -0.6, "hydrogen_bonds_accepted": 0, "angle_from_the_leaving_atom": 120}]}, {"point": "saddle 2", "what": "Between the two ends of its descents, H11 moves from O9 to O5.", "unstable_mode_per_cm": "423i", "that_mode_mostly_changes": ["O5–H11", "O9–H11"], "free_energy_at_25_C_kJ_per_mol": {"ωB97M-V": 10.4, "PBE0-D3(BJ)": 10.6, "r²SCAN-D4": 3.1, "LC-ωPBE-D3(BJ)": 10.0, "CCSD(T)": 15.7, "ωB97M-V in C-PCM": 19.1}, "energy_without_thermal_terms_by_ωB97M-V_kJ_per_mol": -44.9, "note": "By ωB97M-V, with the thermal terms, it lies under a neighbouring minimum, and so is no barrier from that side.", "centre": "Si2", "centre's_charge": 2.02, "centre's_neighbours": [{"atoms": "Si2–O5", "group": "OH, which leaves", "length_ang": 1.698, "bond_order": 0.61, "charge": -0.79, "hydrogen_bonds_accepted": 1}, {"atoms": "Si2–O1", "group": "OH", "length_ang": 1.662, "bond_order": 0.72, "charge": -0.93, "hydrogen_bonds_accepted": 0, "angle_from_the_leaving_atom": 123}, {"atoms": "Si2–F3", "group": "F", "length_ang": 1.69, "bond_order": 0.51, "charge": -0.65, "hydrogen_bonds_accepted": 0, "angle_from_the_leaving_atom": 89}, {"atoms": "Si2–F4", "group": "F", "length_ang": 1.699, "bond_order": 0.51, "charge": -0.66, "hydrogen_bonds_accepted": 0, "angle_from_the_leaving_atom": 88}, {"atoms": "Si2–F6", "group": "F", "length_ang": 1.64, "bond_order": 0.59, "charge": -0.61, "hydrogen_bonds_accepted": 0, "angle_from_the_leaving_atom": 118}], "other_changing_bonds": [{"atoms": "O5–H11", "length_ang": 1.228, "bond_order": 0.39}, {"atoms": "O9–H11", "length_ang": 1.182, "bond_order": 0.44}], "other_imaginary_modes_counted_as_real_per_cm": ["8i"]}, {"point": "intermediate 2", "what": "an adduct", "molecules": "SiH₃O₂F₃ + 3 H₂O", "free_energy_at_25_C_kJ_per_mol": {"ωB97M-V": 11.1, "PBE0-D3(BJ)": 13.0, "r²SCAN-D4": 6.7, "LC-ωPBE-D3(BJ)": 12.2, "CCSD(T)": 12.9, "ωB97M-V in C-PCM": 16.4}, "energy_without_thermal_terms_by_ωB97M-V_kJ_per_mol": -51.1, "centre": "Si2", "centre's_charge": 2.03, "centre's_neighbours": [{"atoms": "Si2–O5", "group": "OH₂, which leaves", "length_ang": 1.721, "bond_order": 0.56, "charge": -0.73, "hydrogen_bonds_accepted": 0}, {"atoms": "Si2–O1", "group": "OH", "length_ang": 1.656, "bond_order": 0.73, "charge": -0.92, "hydrogen_bonds_accepted": 0, "angle_from_the_leaving_atom": 123}, {"atoms": "Si2–F3", "group": "F", "length_ang": 1.679, "bond_order": 0.52, "charge": -0.65, "hydrogen_bonds_accepted": 0, "angle_from_the_leaving_atom": 87}, {"atoms": "Si2–F4", "group": "F", "length_ang": 1.635, "bond_order": 0.6, "charge": -0.6, "hydrogen_bonds_accepted": 0, "angle_from_the_leaving_atom": 117}, {"atoms": "Si2–F6", "group": "F", "length_ang": 1.691, "bond_order": 0.52, "charge": -0.65, "hydrogen_bonds_accepted": 0, "angle_from_the_leaving_atom": 87}]}, {"point": "saddle 3", "what": "Between the two ends of its descents, Si2–O5 breaks.", "unstable_mode_per_cm": "27i", "that_mode_mostly_changes": ["Si2–O5"], "free_energy_at_25_C_kJ_per_mol": {"ωB97M-V": 20.3, "PBE0-D3(BJ)": 25.4, "r²SCAN-D4": 18.4, "LC-ωPBE-D3(BJ)": 29.6, "CCSD(T)": 19.9, "ωB97M-V in C-PCM": 19.5}, "energy_without_thermal_terms_by_ωB97M-V_kJ_per_mol": -37.8, "centre": "Si2", "centre's_charge": 2.09, "centre's_neighbours": [{"atoms": "Si2–O5", "group": "OH₂, which leaves", "length_ang": 2.625, "bond_order": 0.11, "charge": -0.74, "hydrogen_bonds_accepted": 1}, {"atoms": "Si2–O1", "group": "OH", "length_ang": 1.584, "bond_order": 0.86, "charge": -0.93, "hydrogen_bonds_accepted": 0, "angle_from_the_leaving_atom": 83}, {"atoms": "Si2–F3", "group": "F", "length_ang": 1.593, "bond_order": 0.64, "charge": -0.58, "hydrogen_bonds_accepted": 0, "angle_from_the_leaving_atom": 74}, {"atoms": "Si2–F4", "group": "F", "length_ang": 1.594, "bond_order": 0.64, "charge": -0.58, "hydrogen_bonds_accepted": 0, "angle_from_the_leaving_atom": 76}, {"atoms": "Si2–F6", "group": "F", "length_ang": 1.608, "bond_order": 0.62, "charge": -0.59, "hydrogen_bonds_accepted": 0, "angle_from_the_leaving_atom": 173}], "other_imaginary_modes_counted_as_real_per_cm": ["5i"]}, {"point": "the products' complex", "molecules": "SiHOF₃ + 4 H₂O", "free_energy_at_25_C_kJ_per_mol": {"ωB97M-V": 13.9, "PBE0-D3(BJ)": 12.4, "r²SCAN-D4": 9.5, "LC-ωPBE-D3(BJ)": 17.9, "CCSD(T)": 11.2, "ωB97M-V in C-PCM": 15.3}, "energy_without_thermal_terms_by_ωB97M-V_kJ_per_mol": -39.3, "centre": "Si2", "centre's_charge": 2.12, "centre's_neighbours": [{"atoms": "Si2–O5", "group": "OH₂, which leaves", "length_ang": 3.886, "bond_order": 0, "charge": -0.79, "hydrogen_bonds_accepted": 1}, {"atoms": "Si2–O1", "group": "OH", "length_ang": 1.578, "bond_order": 0.89, "charge": -0.95, "hydrogen_bonds_accepted": 0}, {"atoms": "Si2–F3", "group": "F", "length_ang": 1.59, "bond_order": 0.65, "charge": -0.57, "hydrogen_bonds_accepted": 0}, {"atoms": "Si2–F4", "group": "F", "length_ang": 1.592, "bond_order": 0.65, "charge": -0.58, "hydrogen_bonds_accepted": 0}, {"atoms": "Si2–F6", "group": "F", "length_ang": 1.592, "bond_order": 0.65, "charge": -0.57, "hydrogen_bonds_accepted": 0}]}], "barrier": {"at_25_C_kJ_per_mol": {"ωB97M-V": 30.2, "PBE0-D3(BJ)": 32.3, "r²SCAN-D4": 24.0, "LC-ωPBE-D3(BJ)": 33.2, "CCSD(T)": 38.3, "ωB97M-V in C-PCM": 37.6}, "range_over_the_methods_kJ_per_mol": 14.3, "that_range_as_percent_of_ωB97M-V's_barrier": 47, "by_ωB97M-V_it_runs": "from the separate reactants to saddle 1", "its_parts_by_ωB97M-V_kJ_per_mol": {"energy_in_a_vacuum": 24.2, "the_continuum": -45.9, "zero_point_energy": 4.3, "thermal_enthalpy": -0.9, "minus_T_times_entropy": 48.5}, "the_same_rise_by_the_structures'_B3LYP-D4_kJ_per_mol": 29.1}, "rates": [{"celsius": 25, "barrier_by_ωB97M-V_kJ_per_mol": 30.2, "log10_of_the_rate_per_second_with_1_mol_per_L_of_etchant": {"ωB97M-V": 7.5, "PBE0-D3(BJ)": 7.1, "r²SCAN-D4": 8.6, "LC-ωPBE-D3(BJ)": 7.0, "CCSD(T)": 6.1, "ωB97M-V in C-PCM": 6.2}, "log10_of_the_dilute_rate_constant_from_the_separate_reactants_by_ωB97M-V_L_per_mol_s": 7.5}, {"celsius": 80, "barrier_by_ωB97M-V_kJ_per_mol": 39.7, "log10_of_the_rate_per_second_with_1_mol_per_L_of_etchant": {"ωB97M-V": 7.0, "PBE0-D3(BJ)": 6.7, "r²SCAN-D4": 7.9, "LC-ωPBE-D3(BJ)": 6.6, "CCSD(T)": 5.8, "ωB97M-V in C-PCM": 5.9}}], "another_path": {"mechanism": "associative: the centre takes a new group, and the bond breaks afterwards", "points": ["the reactants' complex", {"point": "saddle 4", "what": "Between the two ends of its descents, Si2–F6 forms, H12 moves from F6 to O8 and H15 moves from O8 to O5.", "unstable_mode_per_cm": "231i", "that_mode_mostly_changes": ["Si2–F6", "F6–H12", "O8–H12"], "free_energy_at_25_C_kJ_per_mol": {"ωB97M-V": 40.0, "PBE0-D3(BJ)": 43.5, "r²SCAN-D4": 35.9, "LC-ωPBE-D3(BJ)": 42.4, "CCSD(T)": 47.4, "ωB97M-V in C-PCM": 43.9}, "energy_without_thermal_terms_by_ωB97M-V_kJ_per_mol": -4.3, "centre": "Si2", "centre's_charge": 2.02, "centre's_neighbours": [{"atoms": "Si2–O5", "group": "OH, which leaves", "length_ang": 1.623, "bond_order": 0.77, "charge": -0.93, "hydrogen_bonds_accepted": 0}, {"atoms": "Si2–O1", "group": "OH", "length_ang": 1.631, "bond_order": 0.77, "charge": -0.91, "hydrogen_bonds_accepted": 0, "angle_from_the_leaving_atom": 122}, {"atoms": "Si2–F3", "group": "F", "length_ang": 1.635, "bond_order": 0.58, "charge": -0.61, "hydrogen_bonds_accepted": 0, "angle_from_the_leaving_atom": 102}, {"atoms": "Si2–F4", "group": "F", "length_ang": 1.61, "bond_order": 0.62, "charge": -0.59, "hydrogen_bonds_accepted": 0, "angle_from_the_leaving_atom": 115}, {"atoms": "Si2–F6", "group": "F", "length_ang": 2.248, "bond_order": 0.2, "charge": -0.61, "hydrogen_bonds_accepted": 1, "angle_from_the_leaving_atom": 82}], "other_changing_bonds": [{"atoms": "F6–H12", "length_ang": 1.211, "bond_order": 0.34}, {"atoms": "O8–H12", "length_ang": 1.142, "bond_order": 0.48}], "other_imaginary_modes_counted_as_real_per_cm": ["37i"]}, "intermediate 2", "saddle 3", "the products' complex"], "barrier_at_25_C_kJ_per_mol": {"ωB97M-V": 40.0, "PBE0-D3(BJ)": 43.5, "r²SCAN-D4": 35.9, "LC-ωPBE-D3(BJ)": 42.4, "CCSD(T)": 47.4, "ωB97M-V in C-PCM": 43.9}}, "net_reaction": {"about": "That bond's reaction with the neutral reagent, between separate molecules in the continuum with no explicit water, each at 1 mol/L but for water, which is pure. Against eight measured equilibria, ωB97M-V's net reactions are 28 kJ/mol (109%) too favourable for the four in which HF replaces a borate's OH, and 6 (47%) off on average for the rest. Against the NBS tables (Wagman et al., J. Phys. Chem. Ref. Data 11, Suppl. 2, 1982), ωB97M-V in SMD hydrates a lone HF 14 kJ/mol (43%) too weakly, and a water 4 kJ/mol (16%) too strongly, which by itself makes the side with HF too high.", "smiles": "F + O[Si](O)(F)F >> O + O[Si](F)(F)F", "free_energy_at_25_C_kJ_per_mol": {"ωB97M-V": -19.9, "PBE0-D3(BJ)": -18.9, "r²SCAN-D4": -22.8, "LC-ωPBE-D3(BJ)": -18.0, "CCSD(T)": -22.4, "ωB97M-V in C-PCM": -17.2}, "energy_without_thermal_terms_by_ωB97M-V_kJ_per_mol": -29.2}, "other_saddles_or_held_points": {"about": "These are the structures' own B3LYP-D4 energies, with no thermal terms, above the reactants' complex. None is on the paths above.", "list": [{"between": ["intermediate 1", "an adduct"], "is_a_saddle": true, "energy_kJ_per_mol": 2.8, "changing_bonds_ang": ["O–H 1.22", "O–H 1.20"]}, {"between": ["the reactants' complex", "an adduct"], "is_a_saddle": true, "energy_kJ_per_mol": 41.8, "changing_bonds_ang": ["Si–F 2.25", "F–H 1.21", "O–H 1.14"]}]}, "starts_in_the_search": 9452, "doubts": ["Some of these results are doubtful; see the notes after them."], "series": ["Si–OH, with OH or F on the centre, in which what changes is the number of F groups on the centre", "Si(OH)F₂–OH with each etchant"], "structures_ang": {"the separate cluster": ["O 0.055 1.149 -0.983", "Si -0.096 0.006 0.135", "O 0.892 -1.186 -0.295", "F 0.244 0.556 1.598", "F -1.608 -0.497 0.266", "H -0.466 1.967 -0.954", "H 0.980 -1.995 0.233"], "the reactants' complex": ["O 0.937 -1.843 0.386", "Si 0.711 -1.649 -1.189", "F 1.594 -0.398 -1.704", "F 1.386 -2.910 -1.901", "O -0.783 -1.527 -1.741", "F -2.264 0.445 -1.183", "O 1.213 2.279 -0.588", "O -0.430 -0.453 2.223", "O -1.062 1.538 0.518", "H 0.422 -1.342 1.074", "H -1.389 -0.747 -1.530", "H -0.843 0.847 1.201", "H 1.892 2.552 0.049", "H 1.569 1.476 -1.007", "H -1.203 -0.921 2.582", "H 0.101 -0.203 2.997", "H -0.184 1.840 0.128", "H -1.665 1.016 -0.317"], "saddle 1": ["O 1.621 -0.169 1.012", "Si 2.190 -0.583 -0.442", "F 1.919 0.488 -1.617", "F 3.769 -0.261 -0.200", "O 2.352 -2.132 -0.930", "F 0.040 -1.069 -0.910", "O -1.314 0.692 -1.685", "O -0.928 -0.231 1.994", "O -1.943 1.849 0.520", "H 0.667 -0.259 1.251", "H 1.521 -2.565 -1.179", "H -2.899 1.948 0.651", "H -1.598 1.214 -0.850", "H -0.789 1.295 -2.238", "H -0.879 -0.146 2.960", "H -1.430 -1.048 1.839", "H -1.659 1.143 1.151", "H -0.639 -0.165 -1.327"], "intermediate 1": ["O -1.529 0.076 1.437", "Si -0.847 1.426 0.720", "F -0.577 2.175 2.224", "F -1.128 0.720 -0.806", "O 0.803 1.435 0.373", "F -1.779 2.695 0.270", "O 0.013 -2.199 0.931", "O 0.368 -0.640 -2.661", "O 1.691 -0.870 -0.474", "H -1.591 0.134 2.403", "H 1.351 1.836 1.065", "H -0.277 -0.059 -2.205", "H -0.638 -1.481 1.121", "H -0.475 -2.862 0.417", "H 0.775 -0.088 -3.347", "H 1.291 -0.859 -1.419", "H 1.470 0.057 -0.123", "H 1.078 -1.498 0.073"], "saddle 2": ["O 3.150 -1.009 0.782", "Si 1.534 -1.323 1.007", "F 1.488 -0.214 2.281", "F 1.484 -2.417 -0.292", "O 0.299 -0.452 0.234", "F 1.091 -2.525 2.031", "O -0.932 1.791 1.008", "O -2.170 1.514 -1.488", "O -0.797 -0.650 -1.897", "H 3.551 -1.508 0.056", "H -0.229 -0.635 -0.860", "H -0.075 0.373 0.647", "H -1.508 1.724 1.787", "H -0.372 2.567 1.174", "H -1.783 1.749 -0.613", "H -1.956 2.257 -2.074", "H -1.389 -1.421 -1.931", "H -1.385 0.179 -1.851"], "intermediate 2": ["O 1.782 -0.919 -2.926", "Si 1.305 0.367 -1.998", "F -0.128 0.490 -2.864", "F 1.732 1.882 -2.439", "O 0.344 0.205 -0.579", "F 2.658 0.263 -0.989", "O -1.727 -0.047 2.504", "O 0.961 0.002 1.857", "O -2.149 0.231 -0.217", "H 2.639 -1.295 -2.678", "H 0.709 0.103 0.387", "H -0.694 0.209 -0.548", "H -2.042 0.685 3.060", "H -2.071 -0.850 2.929", "H 0.045 -0.062 2.222", "H 1.399 -0.830 2.098", "H -2.621 -0.535 -0.580", "H -2.142 0.101 0.763"], "saddle 3": ["O 1.116 -0.841 -1.254", "Si 1.733 -1.598 -0.007", "F 0.830 -2.651 0.777", "F 2.613 -0.755 1.021", "O -0.027 -0.179 1.327", "F 2.847 -2.559 -0.657", "O -2.464 -0.529 0.132", "O -0.863 0.839 -1.558", "O 0.216 2.404 0.458", "H 0.352 -0.190 -1.311", "H 0.111 -0.315 2.277", "H -1.618 0.407 -1.081", "H -3.161 -0.043 0.599", "H -1.668 -0.468 0.715", "H 0.123 0.786 1.170", "H -1.139 0.953 -2.481", "H 1.126 2.679 0.270", "H -0.129 2.060 -0.395"], "the products' complex": ["O 0.972 -1.226 -1.744", "Si -0.568 -1.556 -1.830", "F -0.857 -2.464 -3.103", "F -1.507 -0.278 -1.977", "O -1.487 0.561 1.297", "F -1.142 -2.358 -0.579", "O 1.945 0.203 0.093", "O 0.609 -0.968 2.176", "O 0.153 2.316 -0.139", "H -1.964 1.050 1.984", "H -0.985 1.244 0.798", "H -0.217 -0.480 1.929", "H 1.418 1.032 0.017", "H 1.578 -0.240 0.901", "H 1.396 -0.637 -0.996", "H 0.426 -1.896 1.965", "H -0.119 2.512 -1.050", "H 0.348 3.180 0.258"], "saddle 4": ["O -0.264 -2.008 1.725", "Si 0.655 -1.779 0.397", "F 0.274 -3.168 -0.375", "F 2.231 -2.055 0.582", "O 0.290 -0.660 -0.721", "F 1.230 0.045 1.579", "O -0.703 -1.369 -3.092", "O 0.739 1.888 0.211", "O -1.215 3.359 1.131", "H -0.201 -1.297 2.382", "H -0.078 -0.975 -1.593", "H 0.994 1.047 0.941", "H -1.534 -1.865 -3.018", "H -0.110 -1.962 -3.582", "H 0.384 1.357 -0.532", "H -0.023 2.447 0.575", "H -1.785 2.877 1.752", "H -0.885 4.120 1.637"]}, "notes_on_the_results": {"doubts": ["For saddle 3: the surface is so flat that the vibrations don't confirm it as a saddle."]}, "run_times": ["search by a learned potential (OrbMol-v2) plus a model of solvation, 2 runs (11 to 18 atoms): 238 to 1,218 s each on 16 vCPUs (AMD EPYC).", "convergence of saddles, with the descents to their ends, by B3LYP-D4 in C-PCM water, in PySCF, 6 runs (18 atoms): 211 to 508 s each on 8 vCPUs (AMD EPYC, Intel Xeon).", "relaxation of the lowest candidates by B3LYP-D4 in C-PCM water, in PySCF, 6 runs (18 atoms): 111 to 273 s each on 8 vCPUs (Intel Xeon).", "vibrations by B3LYP-D4 in C-PCM water, in PySCF, 8 runs (18 atoms): 233 to 378 s each on 16 vCPUs (AMD EPYC, Intel Xeon).", "def2-TZVPD single points in PySCF, in four functionals in SMD water, and in ωB97M-V also in C-PCM and a vacuum, 15 runs (2 to 18 atoms): 11 to 402 s each on 4 vCPUs (AMD EPYC, Intel Xeon).", "search by a learned potential (OrbMol-v2) plus a model of solvation, 4 runs (2 to 7 atoms): 10 to 118 s each on 4 vCPUs (AMD EPYC).", "relaxation of the lowest candidates by B3LYP-D4 in C-PCM water, in PySCF, 5 runs (2 to 11 atoms): 12 to 117 s each on 4 vCPUs (AMD EPYC).", "vibrations by B3LYP-D4 in C-PCM water, in PySCF, 5 runs (2 to 11 atoms): 7 to 113 s each on 4 vCPUs (AMD EPYC)."]}